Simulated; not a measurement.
{"step": "SiCl2OC(CH3)(CHC(CH3)(O))* → SiClOC(CH3)(CHC(CH3)(O))* + Cl*", "face": "NiSi₂(111)", "about": "Part of a network of reactions for the thermal atomic layer deposition of NiSi2 on itself. The slab was cut from the crystal at rev-vdW-DF2's lattice (a = 5.437 Å), and is 10.9 Å thick, with its lowest 50% of atoms held and Si outermost. In rev-vdW-DF2 it had the lowest surface energy of 18 endings of 9 low-index faces that aren't polar, each in its smallest cell, at chemical potentials midway between those of the film's equilibria with its two neighbouring solids. In rev-vdW-DF2's tests of this slab with Cl, CO and an adatom, a finer k-mesh than the energies' moved an energy of adsorption by up to 0.02 eV (2.5%), a wider cell (where the site was the same) by 0.009 eV (1.1%), and more held layers by 0.01 eV (1.2%), where the percentages are of those energies' mean size.", "method": "Plane-wave PAW DFT in our DFT code. rev-vdW-DF2 made the structures and vibrations, from starts that learned potentials proposed, and r²SCAN+rVV10, optB88-vdW and RPBE are single points on those structures. optB88-vdW is close kin to rev-vdW-DF2, so their agreement shows little, and RPBE has no dispersion, so it binds large fragments too weakly. A star marks what is adsorbed. Each fragment is alone in its cell on a clean face, where a film that grows is crowded and rough. Energies are electronic, with no zero-point energy unless they say so. The slab is Ni48Si96, with its lowest 72 atoms held, in a cell of 1.54 nm² by 27.5 Å, with a dipole correction. Its k-mesh is 2×2 shifted for structures and 2×2 shifted for energies, which are extrapolated from a Gaussian smearing of 0.2 eV. Each energy had a search for lower electronic states. rev-vdW-DF2's also tested for a magnet, and the other methods have spin only where it found one. Wavenumbers are with the slab held still, so by the reduced mass the stretch of a bond to one of its atoms is too low, by up to about half where that atom is much the lighter. Reactants and products are each at their lowest found, and apart, from runs that aren't among those timed here. Atoms count as bonded within 1.22 times the sum of their covalent radii plus 0.1 Å, and hollows of different stacking aren't told apart.", "search": "The learned potential PET-MAD began 18 scans and 40 guesses with the bonds half made, and refined the lowest, which it also tried at 24 other places. Another learned potential climbed from 32 copies of the lowest tops. DFT tried 2 of the lowest paths, and a lower one may exist. Moves between sites and conformers are taken to be faster than the step. One calculator jumped between all these structures, which is the likely cause of any warning on its trajectory's energy.", "known_errors": ["Against 15 barriers of small molecules on Ru, Rh, Ir and NiAl, derived from measurements (three are those of functionals that match molecular beams, one of them RPBE), the mean absolute error was 0.41 eV (46% of the mean size) in rev-vdW-DF2, 0.50 (55%) in r²SCAN+rVV10, 0.35 (39%) in optB88-vdW and 0.16 (18%) in RPBE. On average rev-vdW-DF2 put the 7 from the gas 0.56 eV (77%) too low, the 5 splittings on the surface 0.29 eV (31%) too low and the 3 recombinations 0.28 eV (22%) too high. In rev-vdW-DF2, 29 differences between them of over 0.2 eV (0.87 on average) were 58% off, and 86% had the right sign. So rev-vdW-DF2 missed our pass mark (0.2 eV and 25%, with differences under 50% off and 85% right in sign). RPBE met it. Trends between faces are barely tested. No measured case had a halogen, a precursor or a large ligand, or was on Mo or a silicide.", "A random 162 steps were searched again on PET-MAD alone, about three times as hard and from another seed. In rev-vdW-DF2 its top was over 0.1 eV lower (about 14% of a typical barrier) in 24, and that much higher in 11. Only 10 of the lower ones were converged saddles that lead to the products, and those were at most 0.5 eV lower.", "As a test of the program alone, VASP made r²SCAN+rVV10 single points on the same structures for 1099 steps of smaller fragments without spin. Its barriers differed from our DFT code's by a mean 0.004 eV (0.6% of their mean size), and by at most 0.03."], "outcome": "The top is a saddle that was converged on DFT's forces, with a negative curvature along its mode. DFT relaxations from its two sides gave the structures before and after it. Those could stop at 0.05 eV/Å, so either may be a shelf and no true minimum.", "top_above_the_reactants_eV": {"rev-vdW-DF2": 0.64, "r²SCAN+rVV10": 0.71, "optB88-vdW": 0.72, "RPBE": 0.73, "range": "0.09 eV, 13% of their mean size (0.08 eV without RPBE)"}, "reaction_energy_eV": {"rev-vdW-DF2": -0.07, "r²SCAN+rVV10": -0.07, "optB88-vdW": -0.01, "RPBE": -0.04, "range": "0.06 eV, of values near zero (0.06 eV without RPBE)", "signs": "too near zero to tell"}, "rates": {"about": "By transition-state theory, at kT/h over the highest in free energy of the top and the two sides, with no tunnelling, diffusion or count of equivalent paths. Where two fragments meet, a constant is per site, and is to be multiplied by both coverages. The adsorbate's atoms vibrate harmonically on a rigid slab, with imaginary modes and those under 50 cm⁻¹ raised to that, which understates the entropy of what is loosely bound.", "°C": [200, 300, 400], "forward": {"rev-vdW-DF2_zero_point_change_to_the_top_eV": -0.02, "rev-vdW-DF2_prefactor_over_the_top_at_300_°C_per_s": "2.5e+12", "log10_rate_constant_per_s": {"rev-vdW-DF2": [5.7, 6.9, 7.7], "r²SCAN+rVV10": [5.0, 6.3, 7.2], "optB88-vdW": [4.9, 6.3, 7.2], "RPBE": [4.8, 6.2, 7.1], "range": [0.9, 0.7, 0.6], "range_without_RPBE": [0.8, 0.6, 0.5]}}, "backward": {"rev-vdW-DF2_zero_point_change_to_the_top_eV": -0.01, "rev-vdW-DF2_prefactor_over_the_top_at_300_°C_per_s": "1.4e+12", "log10_rate_constant_per_s": {"rev-vdW-DF2": [4.6, 5.9, 6.9], "r²SCAN+rVV10": [3.9, 5.4, 6.4], "optB88-vdW": [4.4, 5.8, 6.7], "RPBE": [4.0, 5.5, 6.5], "range": [0.7, 0.5, 0.5], "range_without_RPBE": [0.7, 0.5, 0.5]}}}, "in_rev-vdW-DF2": {"apart": {"SiCl2OC(CH3)(CHC(CH3)(O))*": "O to 1 Si; C to 1 Si; Si to 1 Si", "SiClOC(CH3)(CHC(CH3)(O))*": "O to 1 Si; C to 1 Si; Si to 1 Ni and 2 Si", "Cl*": "Cl to 1 Si"}, "along_the_path": {"before": {"eV_against_the_top_on_the_structures_mesh": -0.53, "parting_Si15–Cl16_Å": 2.08, "bonded": "O to 1 Si; C to 1 Si; Si to 1 Si"}, "top": {"eV_against_the_top_on_the_structures_mesh": 0.0, "parting_Si15–Cl16_Å": 2.42, "bonded": "O to 1 Si; C to 1 Si; Si to 1 Ni and 1 Si; Cl to 1 Si"}, "after": {"eV_against_the_top_on_the_structures_mesh": -0.42, "parting_Si15–Cl16_Å": 3.43, "bonded": "O to 1 Si; C to 1 Si; Si to 1 Ni and 1 Si; Cl to 1 Si"}}, "at_the_top": {"bonds_to_the_slab_Å": {"O6–Si(s)": [1.7], "C9–Si(s)": [2.02], "Si15–Si(s)": [2.35], "Si15–Ni(s)": [2.64], "Cl16–Si(s)": [2.3]}, "own_bonds_Å": {"C1–C5": 1.49, "C5–O6": 1.38, "C5–C7": 1.35, "C7–C9": 1.5, "C9–C10": 1.53, "C9–O14": 1.44, "O14–Si15": 1.63, "Si15–Cl16": 2.42, "Si15–Cl17": 2.09}, "bader_charge_e": -1.64, "bader_charges_e": {"C1": 0.03, "C5": 0.5, "O6": -1.35, "C7": -0.02, "C9": -0.04, "C10": 0.02, "O14": -1.32, "Si15": 1.82, "Cl16": -0.68, "Cl17": -0.72}, "work_function_eV": {"clean": 4.74, "with_it": 4.66}, "d_band_centre_of_the_bonded_atoms_when_clean_eV": -2.66, "largest_move_of_a_slab_atom_Å": 0.15, "wavenumbers_cm-1": "48i 69 78 85 89 117 131 148 156 166 171 209 225 249 275 285 303 344 366 430 471 480 506 591 633 699 791 885 930 983 1008 1016 1023 1056 1149 1168 1300 1350 1360 1407 1418 1421 1433 1609 2913 2935 2973 3006 3020 3038 3067", "structure_Å": "C1 0.00 0.00 3.06; H2 -0.84 0.40 3.65; H3 0.28 0.74 2.30; H4 0.87 -0.13 3.72; C5 -0.35 -1.30 2.43; O6 0.68 -1.87 1.71; C7 -1.55 -1.90 2.56; H8 -2.30 -1.36 3.15; C9 -1.97 -3.27 2.11; C10 -3.28 -3.67 2.79; H11 -3.12 -3.71 3.88; H12 -4.07 -2.94 2.56; H13 -3.63 -4.66 2.45; O14 -0.95 -4.20 2.52; Si15 -0.33 -5.53 1.81; Cl16 -2.06 -7.16 2.25; Cl17 0.84 -6.34 3.34; Si(s) 1.01 -1.59 0.07; Si(s) -2.23 -3.39 0.10; Ni(s) -1.18 -5.39 -0.68; Si(s) 1.14 -5.38 -0.03; Si(s) -2.29 -7.32 -0.03"}}, "notes": ["Whatever has over nine atoms other than H is in a wider cell than the rest. Each energy is taken against its own cell's clean slab."], "run_times": ["a search for a fragment's poses with the learned potential PET-MAD (161 atoms): 1,424 s on 16 vCPUs (AMD EPYC).", "a search for a step's saddles with the learned potential PET-MAD (161 atoms): 7,273 s on 16 vCPUs (Intel Xeon).", "rev-vdW-DF2 search for a saddle and its ends in our DFT code, with the learned potential PET-MAD choosing the steps (161 atoms): 1,585 s on 16 vCPUs (Intel Xeon).", "rev-vdW-DF2 relaxation of a slab in our DFT code (144 atoms): 56 s on 16 vCPUs (AMD EPYC).", "rev-vdW-DF2 single point on a slab in our DFT code, with a search for lower electronic states, 3 runs (144 to 161 atoms): 54 to 757 s each on 16 vCPUs (AMD EPYC, Intel Xeon).", "r²SCAN+rVV10 single point on a slab in our DFT code, with a search for lower electronic states, 2 runs (144 to 161 atoms): 222 to 441 s each on 16 vCPUs (AMD EPYC, Intel Xeon).", "optB88-vdW single point on a slab in our DFT code, with a search for lower electronic states, 2 runs (144 to 161 atoms): 44 to 60 s each on 16 vCPUs (AMD EPYC).", "RPBE single point on a slab in our DFT code, with a search for lower electronic states, 2 runs (144 to 161 atoms): 52 to 55 s each on 16 vCPUs (AMD EPYC, Intel Xeon).", "searches for saddles and their ends with a learned potential, and not DFT (161 atoms): 27 s on one shared H100.", "rev-vdW-DF2 force constants of an adsorbate by finite differences in our DFT code, 3 runs (161 atoms): 956 to 1,221 s each on 16 vCPUs (AMD EPYC, Intel Xeon)."]}